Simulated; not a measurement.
{"formula": "CsKSnSeS2", "space_group": "C2/m", "property": "relaxed structure and formation energy", "method": {"name": "r²SCAN+rVV10", "program": "dft"}, "notes": ["The values with spin–orbit coupling rest on a further run, with no atom moved. All the others leave it out.", "The hull is built from a list of measured and predicted phases of these elements, in the same method. Most of those were relaxed by a learned potential and then loosely by DFT, which in a few left the potential's cell as it was.", "A label such as S1 counts that element's sites, in the structure's order.", "Our list of phases has no other structure of this formula, so none was compared.", "The gap in r²SCAN+rVV10 is typically 20 to 30% too narrow, by our tests."], "values": {"formation_energy_eV_per_atom": -1.12, "energy_above_hull_meV_per_atom": 0, "cohesive_energy_eV_per_atom": 3.46, "band_gap_eV": 2.45, "gap_is_direct": false, "least_direct_gap_eV": 2.6, "density_g_per_cm3": 3.59, "volume_Å3_per_atom": 33.44, "magnetic_order": "none", "formation_energy_with_spin_orbit_eV_per_atom": -1.118, "band_gap_with_spin_orbit_eV": 2.42, "least_direct_gap_with_spin_orbit_eV": 2.52, "dimensions_of_bonding": 3, "is_polar": false, "nearest_neighbours_Å": {"Sn–S": 2.34, "Sn–Se": 2.46, "K–S": 3.11, "Cs–S": 3.53}, "neighbours": {"Cs": "5 S (1 at 3.53, 2 at 3.60 and 2 at 3.83 Å) and 2 Se at 3.54 and 3.64 Å [distorted CsS₅Se₂ pentagonal bipyramid; 2 more S at 4.50 Å]", "K": "4 S (1 at 3.11, 1 at 3.23 and 2 at 3.63 Å) and 3 Se (1 at 3.35 and 2 at 3.57 Å) [distorted KS₄Se₃ pentagonal bipyramid]", "Sn": "3 S (1 at 2.34 and 2 at 2.48 Å) and 1 Se at 2.46 Å [SnS₃Se tetrahedron, angles 93 to 118°]", "Se": "1 Sn at 2.46 Å, 3 K (1 at 3.35 and 2 at 3.57 Å) and 2 Cs at 3.54 and 3.64 Å", "S1": "2 Sn at 2.48 Å (87° apart), 2 K at 3.63 Å and 2 Cs at 3.83 Å", "S2": "1 Sn at 2.34 Å, 2 K at 3.11 and 3.23 Å and 3 Cs (1 at 3.53 and 2 at 3.60 Å)"}, "shortest_distances_of_other_pairs_Å": {"Sn–Sn": 3.4, "K–Sn": 3.79}, "lowest_mixture_of_other_formulas": [{"formula": "Cs2SnSeS2", "space_group": "C2/m", "share_of_atoms": 0.5, "formation_energy_eV_per_atom": -1.148, "structure_is_from": "OQMD"}, {"formula": "K2SnSeS2", "space_group": "P-1", "share_of_atoms": 0.5, "formation_energy_eV_per_atom": -1.087, "structure_is_from": "OQMD"}], "energy_above_that_mixture_meV_per_atom": -2}, "structure": {"cell": {"a": 14.072, "b": 7.042, "c": 10.236, "beta": 127.69}, "sites": [["Cs", "4i", 0.2027, 0, 0.8342], ["K", "4i", 0.4212, 0, 0.6336], ["Sn", "4i", 0.1294, 0, 0.1973], ["Se", "4i", 0.1237, 0, 0.4326], ["S", "4g", 0, 0.2568, 0], ["S", "4i", 0.3168, 0, 0.2514]], "relaxed_in": "r²SCAN+rVV10", "before_relaxation": {"source": "a calculated one from the Open Quantum Materials Database", "space_group": "P-1", "cell": {"a": 7.187, "b": 8.02, "c": 8.816, "alpha": 76.81, "beta": 70.93, "gamma": 64.79}, "sites": [["Cs", "2i", 0.1707, 0.4445, 0.1779], ["K", "2i", 0.4115, 0.7864, 0.3785], ["Sn", "2i", 0.1397, 0.9331, 0.8101], ["Se", "2i", 0.1345, 0.1717, 0.5712], ["S", "2i", 0.2307, 0.0224, 0.0236], ["S", "2i", 0.3351, 0.618, 0.762]]}}, "notes_on_the_results": {"notes": ["DFT reaches this structure both by itself and after a learned potential has taken the relaxation's first steps. No distortion of lower symmetry was looked for, except any that an order of spins or orbitals brings, so the crystal may be unstable against one.", "The crystal's relaxation began in space group P-1 with 12 atoms in the primitive cell, and ended within 0.03 Å of the higher symmetry of space group C2/m.", "Through its 1 Se and 3 S, Sn shares an edge with 1 Sn. That count leaves out Cs and K.", "The formation energy is relative to bcc Cs, bcc K, grey Sn, trigonal Se and orthorhombic S₈.", "No moments survive from a start with parallel spins.", "The band gap is indirect, from the zone-boundary point k = (1, 0, 0) to Γ. The least direct gap lies at Γ. Here k is in the reciprocal axes of the conventional cell."], "on_the_method": {"known_error": "On compounds with a large volume per atom in our tests, it missed measured formation enthalpies by 0.06 eV per atom and volumes by 1.7% on average. Its competing phases and elements may have used any of our builds. Put on one zero, their energies agreed within 0.13 meV per atom in nine of ten, but about one magnetic run in fifty ended in another state."}}, "run_times": {"relaxation_and_ground_state": ["The learned potential PET-MAD, first guess at the structure, which DFT may not use (12 atoms): 11 s on 4 vCPUs (AMD EPYC).", "r²SCAN+rVV10 single point, 2 runs (12 atoms, 36 k-points, spin-polarised): 14 to 22 s each on 16 vCPUs (Intel Xeon).", "r²SCAN+rVV10 single point (12 atoms, 18 k-points): 12 s on 4 vCPUs (Intel Xeon).", "r²SCAN+rVV10 relaxation, 4 runs (12 atoms): from 10 s (36 k-points, 8 steps) to 16 s (18 k-points, 8 steps) on 16 vCPUs, summing to 51 s.", "r²SCAN+rVV10 single point with band energies, 2 runs (12 atoms, 36 k-points): 5 s (bands at 37 k-points) and 14 s (bands at 119 k-points) on 16 vCPUs (AMD EPYC).", "r²SCAN+rVV10+SOC single point with band energies (12 atoms, 18 k-points, bands at 12 k-points): 8 s on 16 vCPUs (AMD EPYC).", "Together these used 32 vCPU-minutes."]}}